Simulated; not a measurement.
{"formula": "Fe2PdBr8", "space_group": "C2/m", "property": "relaxed structure and formation energy", "method": {"name": "r²SCAN+U+rVV10 (U = 2.5 eV on Fe)", "program": "dft", "known_error": "On oxides and halides with a U in our tests, it missed measured formation enthalpies by 0.03 eV per atom and volumes by 2% on average. Its competing phases and elements may have used any of our builds. Put on one zero, their energies agreed within 0.13 meV per atom in nine of ten, but about one magnetic run in fifty ended in another state."}, "notes": ["A learned potential took the relaxation's first steps, and DFT finished it. No distortion of lower symmetry was looked for, except any that an order of spins or orbitals brings, so the crystal may be unstable against one.", "The hull is built from a list of measured and predicted phases of these elements, in the same method. Most of those were relaxed by a learned potential and then loosely by DFT, which in a few left the potential's cell as it was.", "The energies of the metals with a U, and of O₂, F₂ and Cl₂, each have a shift that is fitted to measured formation enthalpies.", "A label such as Br1 counts that element's sites, in the structure's order.", "Another structure of this formula may hold other molecules, as an isomer does, and then isn't a form of the same compound.", "Its gap is called direct or indirect in the zone of the magnetic cell, which is twice as large as the crystal's primitive cell and folds its bands.", "In our tests on five chlorides and bromides, the gap in r²SCAN with a U was up to 1.5 eV too narrow.", "r²SCAN+U+rVV10 can choose the wrong magnetic order, or give one to a crystal that really has none."], "caution": "Some of these results are doubtful; see the notes after them.", "values": {"formation_energy_eV_per_atom": -0.529, "energy_above_hull_meV_per_atom": 67, "band_gap_eV": 1.36, "gap_is_direct": true, "least_direct_gap_eV": 1.36, "density_g_per_cm3": 4.22, "volume_Å3_per_atom": 30.68, "magnetic_order": "antiferromagnetic", "kind_of_order_is_decided_in_this_method": true, "net_moment_μB_per_formula_unit": 0.0, "dimensions_of_bonding": 0, "is_polar": false, "nearest_neighbours_Å": {"Fe–Br": 2.29, "Pd–Br": 2.47}, "neighbours": {"Fe": "4 Br (1 at 2.29, 1 at 2.31 and 2 at 2.42 Å) [FeBr₄ tetrahedron, angles 94 to 113°]", "Pd": "6 Br (4 at 2.47 and 2 at 3.28 Å) [PdBr₄ square]", "Br1": "1 Fe at 2.31 Å and 1 Pd at 3.28 Å (Fe–Br–Pd 158°)", "Br2": "1 Fe at 2.29 Å", "Br3": "1 Fe at 2.42 Å and 1 Pd at 2.47 Å (Fe–Br–Pd 86°)"}, "shortest_distances_of_other_pairs_Å": {"Fe–Pd": 3.35}, "lowest_mixture_of_other_formulas": [{"formula": "FeBr3", "space_group": "R-3", "share_of_atoms": 0.364, "formation_energy_eV_per_atom": -0.658, "structure_is_from": "the Materials Project"}, {"formula": "PdBr3", "space_group": "C2/c", "share_of_atoms": 0.364, "formation_energy_eV_per_atom": -0.351, "structure_is_by_analogy": true}, {"formula": "FeBr2", "space_group": "P-3m1", "share_of_atoms": 0.273, "formation_energy_eV_per_atom": -0.838, "structure_is_from": "the Materials Project"}], "energy_above_that_mixture_meV_per_atom": 67}, "structure": {"cell": {"a": 12.545, "b": 7.699, "c": 7.008, "beta": 94.34}, "sites": [["Fe", "4i", 0.2051, 0, 0.3345], ["Pd", "2a", 0, 0, 0], ["Br", "4i", 0.1573, 0, 0.6469], ["Br", "4i", 0.3863, 0, 0.3158], ["Br", "8j", 0.1164, 0.2298, 0.1468]], "relaxed_in": "r²SCAN+U+rVV10 (U = 2.5 eV on Fe)", "before_relaxation": {"source": "a calculated one from the Alexandria database", "space_group": "C2/m", "cell": {"a": 12.022, "b": 10.054, "c": 6.995, "beta": 94.53}, "sites": [["Fe", "4i", 0.2158, 0, 0.3295], ["Pd", "2a", 0, 0, 0], ["Br", "4i", 0.2159, 0, 0.6598], ["Br", "4i", 0.3925, 0, 0.2271], ["Br", "8j", 0.1018, 0.179, 0.1858]]}}, "notes_on_the_results": {"notes": ["The crystal's relaxation moved far from the starting structure.", "Through its 4 Br, Fe shares an edge with 1 Pd, and a corner with 1 Pd. Through its 6 Br, Pd shares edges with 2 Fe, and corners with 2 Fe.", "The strongest bonds, judged by their lengths, form separate Fe₂PdBr₈ groups, and the shortest contact between those is Pd–Br at 3.28 Å.", "The formation energy is relative to Fe's fitted energy, fcc Pd (ferromagnetic in r²SCAN+rVV10, unlike the real metal; the moments lower that metal by about 10 meV per Pd atom) and solid Br₂.", "Another structure of this formula, one from Alexandria in space group C2/m too but with its atoms arranged differently, lies 10 meV per atom above the crystal.", "Occupations of the d shells' natural orbitals, out of 1 for each spin, with U = 2.5 eV on Fe: Fe, majority 1.00 × 5 and minority 0.30, 0.26 × 2, 0.15, 0.09."]}, "run_times": {"relaxation_and_ground_state": ["The learned potential PET-OMat, first guess at the structure, which DFT may not use (11 atoms): 11 s on 4 vCPUs (AMD EPYC).", "r²SCAN+U+rVV10 single point, 7 runs (11 atoms): from 17 s (30 k-points, light settings) to 25 s (24 k-points, spin-polarised) on 4 vCPUs (Intel Xeon), summing to 2.4 min.", "r²SCAN+U+rVV10 single point, 19 runs (spin-polarised, light settings): from 9 s (22 atoms, 15 k-points) to 26 s (22 atoms, 40 k-points) on 16 vCPUs (Intel Xeon), summing to 4.4 min.", "r²SCAN+U+rVV10 relaxation, 5 runs (spin-polarised): from 10 s (11 atoms, 30 k-points, 2 steps) to 65 s (22 atoms, 72 k-points, 5 steps) on 16 vCPUs, summing to 2.2 min.", "r²SCAN+U+rVV10 single point with band energies, 3 runs (22 atoms, 72 k-points, spin-polarised): from 35 s (bands at 15 k-points) to 91 s (bands at 59 k-points) on 16 vCPUs (Intel Xeon), summing to 2.7 min.", "Together these used 2.6 vCPU-hours."]}}